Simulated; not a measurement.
{"formula": "CuBe2GaTe4", "space_group": "I-42m", "property": "Raman spectrum", "method": {"name": "harmonic modes at Γ, from force constants by displacements in r²SCAN+rVV10, and Born charges and Raman tensors by perturbation theory in r²SCAN, with Placzek's formula for a powder's areas at 532 nm and 300 K, off resonance", "program": "The DFT code, with our own scripts for the modes, their symmetries and their areas", "known_error": "In our tests on 40 insulators, half of 110 measured Raman lines were met within 1.4%, and nine in ten within 7%; the line of largest area was the one that is measured strongest in 8 of 10 crystals (whose spectra we took from memory), and no efficiency was set against a measured one."}, "notes": ["Strongest means of largest area. Widths aren't calculated, and a narrow line may stand taller.", "Only a few kinds of bond are examined in naming a mode's motion, so it may also stretch others.", "The values leave out spin–orbit coupling.", "The remaining notes are on the crystal's structure and ground state.", "r²SCAN+rVV10 puts Cu's and Ag's filled d levels too high, so such a compound's gap is typically 0.6 to 1.1 eV too narrow, and can close.", "With spin–orbit coupling a gap in r²SCAN+rVV10 is usually too narrow, so it needn't be nearer the real one than the gap without."], "caution": "Some of these results are doubtful; see the notes after them.", "values": {"lines_allowed_by_symmetry": 14, "strongest_line_cm-1": 146, "strongest_line_percent_of_area": 32, "strongest_line_efficiency_1e-9_per_cm_per_sr": 3600, "total_efficiency_1e-9_per_cm_per_sr": 11000, "lines": [{"frequency_cm-1": 77, "symmetry": "E", "area_percent_of_strongest": 35, "kinetic_energy_and_motion": "Te 76%, Cu 16%"}, {"frequency_cm-1": 90, "symmetry": "B2", "area_percent_of_strongest": 11, "kinetic_energy_and_motion": "Te 51%, Cu 28%, Ga 22%"}, {"frequency_cm-1": 95, "symmetry": "E", "area_percent_of_strongest": 57, "kinetic_energy_and_motion": "Te 69%, Ga 17%"}, {"frequency_cm-1": 116, "symmetry": "B1", "area_percent_of_strongest": 6, "kinetic_energy_and_motion": "Te 95%"}, {"frequency_cm-1": 146, "symmetry": "A1", "area_percent_of_strongest": 100, "kinetic_energy_and_motion": "Te 100%"}, {"frequency_cm-1": 156, "symmetry": "A1", "area_percent_of_strongest": 54, "kinetic_energy_and_motion": "Te 100%"}, {"frequency_cm-1": 174, "symmetry": "E", "area_percent_of_strongest": "<1", "kinetic_energy_and_motion": "Cu 61%, Te 37%; stretches Cu–Te"}, {"frequency_cm-1": 185, "symmetry": "B2", "area_percent_of_strongest": 20, "kinetic_energy_and_motion": "Cu 62%, Te 31%; stretches Cu–Te"}, {"frequency_cm-1": 212, "symmetry": "E", "area_percent_of_strongest": 5, "kinetic_energy_and_motion": "Ga 65%, Te 34%"}, {"frequency_cm-1": 223, "symmetry": "B2", "area_percent_of_strongest": 11, "kinetic_energy_and_motion": "Ga 60%, Te 39%"}, {"frequency_cm-1": 374, "symmetry": "B1", "area_percent_of_strongest": "<1", "kinetic_energy_and_motion": "Be 95%; stretches Be–Te"}, {"frequency_cm-1": 415, "symmetry": "E", "area_percent_of_strongest": 7, "kinetic_energy_and_motion": "Be 94%; stretches Be–Te"}, {"frequency_cm-1": 436, "symmetry": "E", "area_percent_of_strongest": 3, "kinetic_energy_and_motion": "Be 99%; stretches Be–Te"}, {"frequency_cm-1": 469, "symmetry": "B2", "area_percent_of_strongest": 5, "kinetic_energy_and_motion": "Be 97%; stretches Be–Te"}], "optical_modes_by_where_symmetry_allows_them": {"Raman": "2A1 + 2B1", "Raman and infrared": "4B2 + 6E", "neither Raman nor infrared": "A2"}, "mean_electronic_permittivity": 8.66}, "structure": {"cell": {"a": 5.818, "c": 11.63}, "sites": [["Cu", "2a", 0, 0, 0], ["Be", "4d", 0, 0.5, 0.25], ["Ga", "2b", 0, 0, 0.5], ["Te", "8i", 0.2443, 0.2443, 0.1332]], "relaxed_in": "r²SCAN+rVV10", "starting_structure": "a calculated one, made by putting other elements into a structure from the Materials Project or the Crystallography Open Database and relaxing it with the learned potential PET-OMat"}, "ground_state": {"method": "r²SCAN+rVV10", "program": "dft", "energy_above_hull_meV_per_atom": 18, "magnetic_order": "none"}, "notes_on_the_results": {"notes": ["In the vibration at 146 cm⁻¹, with the largest move of an atom taken as 0.1 Å, the first-order changes of length include +0.08 Å for Cu–Te (2.54 Å long) and −0.08 Å for Ga–Te (2.61 Å long).", "With a least direct gap of only 1.76 eV in r²SCAN+rVV10, the Raman strengths are rough, and in our test a gap of 1.2 eV gave ZnO the wrong strongest line. They grow fast as a gap narrows, so any error in the gap shows in them, and a laser of 2.33 eV that is near the real gap, or above it, gives other strengths, by resonance.", "Polar modes are given at their transverse frequencies, with only the Raman area that is scattered within about 15 cm⁻¹ of those. Their longitudinal and oblique waves scatter at other frequencies, up to 482 cm⁻¹, and are left out of the lines, the total and the shares.", "A separate calculation of its harmonic spectrum, by frozen waves, found no imaginary mode at its own wavevectors."]}, "run_times": {"this_property": ["r²SCAN+rVV10 finite-difference Γ-point phonons with their ground state (8 atoms, 75 k-points): 27 s on 16 vCPUs (AMD EPYC).", "r²SCAN DFPT permittivity and Born charges with their ground state (8 atoms, 75 k-points, 7×7×7 k-mesh for the density and further k-points of its own for the field's response): 2.4 min on 4 vCPUs (AMD EPYC).", "r²SCAN DFPT Raman tensors and χ⁽²⁾ with their ground state (8 atoms, 4×4×4 k-mesh, 10×10×10 k-mesh for the density and further k-points of its own for the field's response): 5.2 min on 16 vCPUs (AMD EPYC).", "Together these used 99 vCPU-minutes."]}}